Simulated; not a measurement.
{"formula": "CdSO4", "space_group": "Pmn2_1", "property": "dielectric response", "method": {"name": "r²SCAN perturbation theory, at 0 K", "program": "dft", "known_error": "In our tests against measurements, in r²SCAN, electronic permittivities of main-group and closed-shell compounds were typically 4% too high (65 crystals), and static ones under 20 were 4% off (85, mostly measured at room temperature)."}, "notes": ["The indices and the reflectance, at normal incidence, hold well below the gap and above the vibrations, and the polarisability is by Clausius and Mossotti's relation. A single permittivity is a mean over directions, and the single index and the reflectance follow from the mean electronic permittivity. The principal indices are listed lowest first, and the birefringence is their spread.", "Tensors have x along a and y in the plane of a and b, and a Born tensor is that of the atom at its site's listed position, with a row for each direction of the field. An element's sites are numbered in the structure's order.", "The listed frequencies are harmonic, at Γ and transverse, with each degenerate set given once. Stability away from Γ wasn't calculated.", "The static permittivity is for a cell that keeps its shape, so it leaves out any part from a piezoelectric strain.", "The remaining notes are on the crystal's structure and ground state.", "The gap in r²SCAN is typically 20 to 30% too narrow, by our tests."], "values": {"static_permittivity": 8.41, "electronic_permittivity": 2.96, "ionic_permittivity": 5.45, "refractive_index": 1.72, "principal_refractive_indices": [1.715, 1.717, 1.729], "birefringence": 0.014, "reflectance_below_the_gap": 0.07, "electronic_polarisability_Å3_per_formula_unit": 6.93, "static_permittivity_tensor": [[7.42, 0, 0], [0, 9.65, 0], [0, 0, 8.16]], "electronic_permittivity_tensor": [[2.99, 0, 0], [0, 2.94, 0], [0, 0, 2.95]], "born_charges_e": [{"site": "Cd", "mean": 2.6, "tensor": [[2.65, 0, 0], [0, 2.59, 0.04], [0, 0.05, 2.56]]}, {"site": "S", "mean": 3.74, "tensor": [[3.78, 0, 0], [0, 3.76, -0.01], [0, 0.23, 3.69]]}, {"site": "O1", "mean": -1.55, "tensor": [[-0.9, 0, 0], [0, -2.35, -0.49], [0, -0.53, -1.39]]}, {"site": "O2", "mean": -1.55, "tensor": [[-0.92, 0, 0], [0, -1.38, -0.33], [0, -0.35, -2.37]]}, {"site": "O3", "mean": -1.62, "tensor": [[-2.31, -0.55, 0.31], [-0.41, -1.31, 0.33], [0.24, 0.27, -1.25]]}], "infrared_active_frequencies_cm-1": [64, 83, 121, 127, 131, 141, 154, 179, 271, 271, 281, 417, 491, 498, 574, 584, 587, 664, 668, 994, 999, 1039, 1081, 1108, 1121, 1139], "permittivity_that_each_adds": [0.16, 0.07, 1.78, 0.97, 1.0, 0.21, 0.01, 0.0, 0.14, 0.14, 0.19, 0.01, 0.0, 0.0, 0.05, 0.03, 0.04, 0.05, 0.03, 0.0, 0.0, 0.23, 0.12, 0.05, 0.04, 0.12], "other_optical_frequencies_cm-1": [66, 144, 166, 262, 411, 589, 1095], "highest_polar_longitudinal_frequency_cm-1": 1230}, "structure": {"cell": {"a": 6.578, "b": 4.712, "c": 4.741}, "sites": [["Cd", "2a", 0, 0.1389, 0], ["S", "2a", 0, 0.666, 0.478], ["O", "2a", 0, 0.3593, 0.4181], ["O", "2a", 0, 0.7005, 0.7879], ["O", "4b", 0.1796, 0.8066, 0.3478]], "relaxed_in": "r²SCAN", "starting_structure": "a measured one from the Crystallography Open Database"}, "ground_state": {"method": "r²SCAN", "program": "dft", "energy_above_hull_meV_per_atom": 0, "magnetic_order": "none"}, "notes_on_the_results": {"notes": ["Of the 5.45 that the ions add to the mean permittivity, 1.78 comes from the vibration at 121 cm⁻¹ (kinetic energy 48% O, 39% Cd and 13% S), 1.00 from that at 131 cm⁻¹ (60% O and 31% Cd) and 0.97 from that at 127 cm⁻¹ (48% O, 27% Cd and 25% S). The lowest vibration that adds 0.1 or more is at 64 cm⁻¹ (87% Cd), and adds 0.16. The polar vibrations' mean frequency, weighted by what each adds and taken over inverse squares, is 133 cm⁻¹.", "The lowest optical vibration's kinetic energy is 87% Cd, and the highest one's 58% O and 42% S."]}, "run_times": {"this_property": ["r²SCAN DFPT Γ-point phonons, permittivity and Born charges with their ground state (12 atoms, 72 k-points, further k-points of its own for the field's response): 1.8 min on 4 vCPUs (Intel Xeon Platinum 8375C)."]}}